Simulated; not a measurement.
{"formula": "La3NiSn7", "space_group": "Amm2", "property": "Bader charges", "method": {"name": "r²SCAN, with Bader's analysis of the density", "program": "our DFT code", "known_error": "In our tests on over 100 crystals, our DFT code's and VASP's mean charges of an element differed by 0.01 e in the median, and by about 0.3 e at most, in perchlorates, where our DFT code's match a calculation with all the electrons."}, "notes": ["Sites are numbered by element in the order of the structure's list, and are given only where an element's atoms differ by 0.05 e or more.", "A Bader charge is not an oxidation state: in a salt it's usually smaller, and in an alloy it also counts how the atoms share the space.", "Our own script averages the atoms' charges, and gives any maximum of the density on a bond between two like atoms of a non-metal or metalloid to those atoms.", "Electrons between the atoms, as in an electride, count as an atom's unless the density has a maximum there.", "The values leave out spin–orbit coupling."], "structure": {"cell": {"a": 4.625, "b": 4.575, "c": 27.843}, "sites": [["La", "2a", 0, 0, 0], ["La", "2a", 0, 0, 0.3694], ["La", "2b", 0.5, 0, 0.6827], ["Ni", "2b", 0.5, 0, 0.5565], ["Sn", "2a", 0, 0, 0.1894], ["Sn", "2a", 0, 0, 0.5946], ["Sn", "2a", 0, 0, 0.777], ["Sn", "2b", 0.5, 0, 0.0943], ["Sn", "2b", 0.5, 0, 0.278], ["Sn", "2b", 0.5, 0, 0.466], ["Sn", "2b", 0.5, 0, 0.8998]], "relaxed_in": "r²SCAN", "starting_structure": "a calculated one, made by putting other elements into a structure from the Materials Project or the Crystallography Open Database and relaxing it with the learned potential PET-OMat"}, "values": {"mean_charges_e": {"La": 1.37, "Ni": -0.58, "Sn": -0.51}, "charges_of_unlike_sites_e": {"La1": 1.44, "La2": 1.38, "La3": 1.3, "Sn1": -0.39, "Sn2": -0.29, "Sn3": -0.46, "Sn4": -0.28, "Sn5": -0.46, "Sn6": -0.82, "Sn7": -0.83}, "mean_basin_volumes_Å3": {"La": 23.9, "Ni": 16.3, "Sn": 29.5}}, "ground_state": {"method": "r²SCAN", "program": "our DFT code", "energy_above_hull_meV_per_atom": 9, "magnetic_order": "none"}, "run_times": {"this_property": ["Our DFT code, r²SCAN single point with Bader charges (11 atoms, 432 k-points): 36 s on 16 vCPUs (Intel Xeon)."]}}